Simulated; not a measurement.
{"formula": "Ti4In5Al2", "space_group": "P2/m", "property": "electric field gradients and quadrupole couplings", "method": {"name": "r²SCAN", "program": "dft", "known_error": "In our tests on 74 crystals, none a known magnet or with a U, 83 quadrupole couplings lay typically 10% from the measured ones, but small ones can be far off, and in four salts with nearly degenerate d orbitals Fe's Mössbauer splittings were mostly 1.6 to 3 times too large."}, "notes": ["The gradients are for atoms at rest. Vzz is the tensor's principal value of largest size. A coupling is the size of eQVzz/h, for the isotope's tabulated quadrupole moment Q (Stone, IAEA, INDC(NDS)-0833, 2021). A site's number counts its element's sites in the structure's order.", "Spin–orbit coupling is left out, which can move the gradients at and beside In. In our tests it moved some heavy elements' by next to nothing, and Bi's in Bi₂Se₃ by over half.", "The gradients are those of the magnetic state, whose order, uneven filling of the orbitals or slight distortion can give a site a gradient or an asymmetry that the structure's symmetry forbids. Where it makes a site's atoms differ, the largest is given. An NQR line leaves out the hyperfine field of that order, which would split it."], "caution": "Some of these results are doubtful; see the notes after them.", "values": {"sites": {"Ti1": {"Vzz_1e21_V_per_m2": -5.44, "asymmetry": 0.38, "isotope": "49Ti", "quadrupole_coupling_size_MHz": 32.5, "highest_NQR_line_MHz": 6.86}, "Ti2": {"Vzz_1e21_V_per_m2": -5.06, "asymmetry": 0.47, "isotope": "49Ti", "quadrupole_coupling_size_MHz": 30.2, "highest_NQR_line_MHz": 6.33}, "In1": {"Vzz_1e21_V_per_m2": 15.4, "asymmetry": 0.98, "isotope": "115In", "quadrupole_coupling_size_MHz": 288, "highest_NQR_line_MHz": 44.1}, "In2": {"Vzz_1e21_V_per_m2": -6.1, "asymmetry": 0.19, "isotope": "115In", "quadrupole_coupling_size_MHz": 114, "highest_NQR_line_MHz": 18.9}, "In3": {"Vzz_1e21_V_per_m2": -6.36, "asymmetry": 0.28, "isotope": "115In", "quadrupole_coupling_size_MHz": 119, "highest_NQR_line_MHz": 19.7}, "Al": {"Vzz_1e21_V_per_m2": -1.36, "asymmetry": 0.45, "Vzz_axis": "towards a neighbouring Al", "isotope": "27Al", "quadrupole_coupling_size_MHz": 4.84, "highest_NQR_line_MHz": 1.4}}}, "structure": {"cell": {"a": 7.467, "b": 3.056, "c": 9.252, "beta": 94.93}, "sites": [["Ti", "2m", 0.2618, 0, 0.5672], ["Ti", "2m", 0.3101, 0, 0.1334], ["In", "1b", 0, 0.5, 0], ["In", "2n", 0.0483, 0.5, 0.3267], ["In", "2n", 0.343, 0.5, 0.8558], ["Al", "2n", 0.427, 0.5, 0.3682]], "relaxed_in": "r²SCAN", "starting_structure": "a calculated one from the Alexandria database"}, "ground_state": {"method": "r²SCAN", "program": "dft", "energy_above_hull_meV_per_atom": 56, "magnetic_order": "antiferromagnetic"}, "notes_on_the_results": {"notes": ["By Löwdin's projections, Al's p orbital along the axis of Vzz holds 0.84 electrons, and the two across it 0.79 each on average. These counts move charge from anions to cations, so they compare only between sites with like neighbours, and to about 0.03 electron. In our tests an imbalance of under 0.2 electron followed the gradient poorly.", "At Ti1, Ti2, In1, In2 and In3, a coarser mesh of k-points may change the gradient by up to a quarter, or by 0.04 × 10²¹ V/m² where it is small.", "Where the asymmetry is near 1, Vzz's sign and axis say little.", "The remaining notes are on the crystal's structure and ground state.", "Only some starts reach its moments, and DFT often gives such a metal moments that the real one lacks, so this one's may not be real."]}, "run_times": {"this_property": ["r²SCAN single point with electric field gradients, 2 runs (22 atoms, spin-polarised): 2.4 min (240 k-points) and 3.5 min (480 k-points) on 16 vCPUs (AMD EPYC).", "r²SCAN single point (22 atoms, 200 k-points, spin-polarised): 3.1 min on 16 vCPUs (AMD EPYC).", "Together these used 2.4 vCPU-hours."]}}